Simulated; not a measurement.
{"formula": "Ba2EuSbO6", "space_group": "Fm-3m", "property": "electronic permittivity and Born charges", "method": {"name": "HSE06 perturbation theory, with the ions held, on the structure from r²SCAN, in its magnetic order and averaged over that order's domains", "program": "dft", "known_error": "In our tests of HSE06 on 15 magnetic insulators, beside four in which it gave no value or didn't finish, the electronic permittivity was typically 6% from the measured one, and no crystal's mean error was much over 10%, except in two compounds of Eu, whose values were 20 and 51% too high."}, "notes": ["The indices and the reflectance, at normal incidence, hold well below the gap and above the vibrations, and the polarisability is by Clausius and Mossotti's relation.", "Tensors have x along a and y in the plane of a and b, and a Born tensor is that of the atom at its site's listed position, with a row for each direction of the field.", "The values leave out spin–orbit coupling.", "The remaining notes are on the crystal's structure and ground state.", "r²SCAN puts Eu's filled 4f levels too high, which narrows the gap of a compound of divalent Eu or closes it, and its volume can be 5% too small. It also binds trivalent Eu too weakly, by about 0.6 eV for each Eu atom beyond its usual error, in our test against measurement.", "Beside the open 4f shell of trivalent Ce, Eu or Yb, the gap in r²SCAN usually opens at the 4f levels, and was 4 to 8 times too narrow in our tests on five oxides.", "r²SCAN can choose the wrong magnetic order, or give one to a crystal that really has none."], "caution": "Some of these results are doubtful; see the notes after them.", "values": {"electronic_permittivity": 3.88, "refractive_index": 1.97, "principal_refractive_indices": [1.97, 1.97, 1.97], "birefringence": 0.0, "reflectance_below_the_gap": 0.107, "electronic_polarisability_Å3_per_formula_unit": 18.0, "electronic_permittivity_tensor": [[3.88, 0, 0], [0, 3.88, 0], [0, 0, 3.88]], "born_charges_e": [{"site": "Ba", "mean": 2.73}, {"site": "Eu", "mean": 4.27}, {"site": "Sb", "mean": 5.06}, {"site": "O", "mean": -2.46, "tensor": [[-3.49, 0, 0], [0, -1.95, 0], [0, 0, -1.95]]}]}, "structure": {"cell": {"a": 8.514}, "sites": [["Ba", "8c", 0.25, 0.25, 0.25], ["Eu", "4a", 0, 0, 0], ["Sb", "4b", 0.5, 0.5, 0.5], ["O", "24e", 0.2663, 0, 0]], "relaxed_in": "r²SCAN", "starting_structure": "a measured one from the Crystallography Open Database"}, "ground_state": {"method": "r²SCAN", "program": "dft", "energy_above_hull_meV_per_atom": 0, "magnetic_order": "ferromagnetic", "kind_of_order_is_decided_in_this_method": false}, "notes_on_the_results": {"notes": ["Where the gap without exact exchange is narrow or closed, as it is here, HSE06's electronic permittivity can be far off.", "The structure's stability wasn't tested in HSE06. In r²SCAN a vibration at Γ is imaginary, at 70i cm⁻¹.", "The remaining notes are on the crystal's structure and ground state.", "Its Eu has a moment of about 6 μB, which marks it as trivalent, or nearly so. The real trivalent ion has no moment in its ground state, since its orbital moment, which is left out here, cancels its spin. r²SCAN also puts its one empty majority-spin 4f level at or just above the Fermi level, which closes any real gap or makes it far too narrow.", "The magnetic order is undecided, since the lowest states are too close to rank with confidence.", "The gap depends on the order: in r²SCAN and on the same k-points, another state, with opposed spins and no net moment, has a gap that is 0.15 eV wider.", "A distortion to a lower symmetry strains the crystal by up to 0.3%, which is averaged out in the structure that is given."]}, "run_times": {"this_property": ["HSE06 single point (10 atoms, 4×4×4 k-mesh, spin-polarised): 19 s on 16 vCPUs (AMD EPYC).", "HSE06 DFPT permittivity and Born charges with their ground state (10 atoms, 4×4×4 k-mesh, spin-polarised): 2.3 min on 32 vCPUs (AMD EPYC).", "Together these used 78 vCPU-minutes."]}}